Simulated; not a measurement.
{"formula": "LaRu2RhGa4", "space_group": "R-3m", "property": "Mössbauer parameters", "of": {"nucleus": "99Ru"}, "method": {"name": "r²SCAN", "program": "dft", "known_error": "In our tests its isomer shifts missed 11 measured ones by 0.06 mm/s on average, of a range of 1.9."}, "notes": ["The parameters are for atoms at rest. Velocities are for the γ ray of 89.4 keV. The coupling is eQVzz, for the excited level's tabulated quadrupole moment Q of +231 mb (Stone, IAEA, INDC(NDS)-0833, 2021).", "The isomer shift is against Ru metal, from the density at the nucleus by a straight line that is fitted to the measured shifts of 11 sites. Four of those are complex ions, which we calculated in salts of our own choice. We haven't compared this nucleus's calculated couplings with measured ones."], "structure": {"cell": {"a": 4.232, "c": 26.767}, "sites": [["La", "3a", 0, 0, 0], ["Ru", "6c", 0, 0, 0.2318], ["Rh", "3b", 0, 0, 0.5], ["Ga", "6c", 0, 0, 0.1322], ["Ga", "6c", 0, 0, 0.4065]], "relaxed_in": "r²SCAN", "starting_structure": "a calculated one from the Alexandria database"}, "values": {"sites": {"Ru": {"isomer_shift_mm_per_s": -0.5, "quadrupole_coupling_mm_per_s": 0.09, "Vzz_1e21_V_per_m2": 1.11, "asymmetry": 0, "Vzz_axis": "along c (towards a neighbouring Ga)"}}}, "ground_state": {"method": "r²SCAN", "program": "dft", "energy_above_hull_meV_per_atom": 88, "magnetic_order": "none"}, "notes_on_the_results": {"notes": ["By Löwdin's projections, Ru's d orbitals hold 7.54 electrons, and dxy + dx²−y² − (dxz + dyz)/2 − dz² is +0.05, with z along the axis of Vzz. These counts move charge from anions to cations, so they compare only between sites with like neighbours, and to about 0.03 electron. A positive imbalance makes Vzz more positive, but uneven p orbitals, which aren't counted, often outweigh it."]}, "run_times": {"this_property": ["r²SCAN single point with electric field gradients (8 atoms, 3,267 k-points): 17 s on 16 vCPUs (AMD EPYC).", "r²SCAN single point with electric field gradients (8 atoms, 1,350 k-points): 33 s on 4 vCPUs (Intel Xeon).", "r²SCAN single point (8 atoms, 722 k-points): 30 s on 4 vCPUs (Intel Xeon).", "Together these used 8.7 vCPU-minutes."]}}